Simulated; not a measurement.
{"material": "I4/mcm TiSb₂(110) on Imma BaAg₂(011)", "family": "joints between two conductors", "design": {"substrate": "BaAg2", "film": "TiSb2", "fit": 1}, "method": "One abrupt interface between two stoichiometric slabs in vacuum, at 0 K, with the film strained to the substrate. Indices are on the axes of each space group's standard setting. Each crystal was relaxed beforehand in r²SCAN+rVV10 in VASP. The learned potential PET-MAD ranked its faces and endings, and with D3 chose the arrangement, and but for magnetic metals and some other magnets set the film's thinning and inner displacements and each slab's far face, which DFT holds as they are. r²SCAN+rVV10 in our DFT code (PAW, 480 eV, dipole correction) relaxed up to 6 Å on each side of the interface, and the same atoms of each slab alone, for up to three pairs of endings. The values are those of the pair with the highest work of separation less the cost of its two cuts, which is the potential's less what the bare slabs gain in DFT.", "check_against_measurements": {"summary": "The works were compared with published values for 30 pairs. The 6 pairs of solid elements, whose values rest on estimated surface energies, were 0.27 J/m² off (root mean square), but the 24 of a metal on a carbide, nitride or boride, mostly measured as liquid drops and then raised by 28% (the median by which the solid metals' calculated surface energies exceed their liquids' measured surface tensions), were 1.3 J/m² too high on average, and their differences hardly beat predicting none (1.15 against 1.26 J/m²). The work functions of 41 faces, nearly all of elements, were 0.31 eV off, and 0.11 eV too low on average. Works between other compounds, and the distance, are unchecked. About a fifth of the library was added after this comparison: most of its magnets, ordered alloys and semimetals, every crystal of over 24 atoms, and those with Pr, Nd or a noble gas.", "properties": {"work of separation": {"bar": "missed, with an error in a change of 1.18 J/m², against a bar of 0.45 and 1.44 for predicting no change", "least_change_taken_as_resolved": "1.45 J/m²"}, "contact potential": {"bar": "missed, with an error in a change of 0.41 eV, against a bar of 0.30 and 0.82 for predicting no change", "least_change_taken_as_resolved": "0.45 eV"}}}, "warnings": ["Nothing tests how far the two crystals would react in time, or whether this interface could be grown. Other faces, endings or oxygen contents can give very different values."], "caution": "Some of these results are doubtful; see the notes after them.", "substrate": {"formula": "BaAg2", "space_group": "Imma", "lattice_lengths_A": [4.95, 7.989, 8.359], "face": "(011)", "cells_in_the_ending": 1, "outer_planes_before_relaxing": "BaAg, Ag at 1.1 Å, Ag at 2.3 Å", "on_the_relaxed_bare_face": "each element's outermost atom lies at a depth of 0.0 Å for Ba and 0.4 Å for Ag", "bare_work_function_eV": 2.3}, "film": {"formula": "TiSb2", "space_group": "I4/mcm", "lattice_lengths_A": [6.677, 6.677, 5.785], "face": "(110)", "cells_in_the_ending": 1, "outer_planes_before_relaxing": "Sb, Ti₂ at 0.9 Å, Sb at 1.9 Å", "on_the_relaxed_bare_face": "each element's outermost atom lies at a depth of 0.0 Å for Sb and 1.1 Å for Ti", "note": "The lattice lengths are the unstrained crystal's, and the bare levels the strained film's.", "bare_work_function_eV": 4.65}, "fit": "4 cells of TiSb₂(110) on 4 of BaAg₂(011), with [1-10] along [100], in 114.5 Å² and 120 atoms; the film is strained by +4.8% and −0.1% in the plane and −1.0% along its normal", "values": {"work_of_separation_J_per_m2": 1.29, "shortest_distance_across_A": 2.67, "contact_potential_eV": 2.35}, "standard_errors": {}, "definitions": {"work_of_separation_J_per_m2": "The energy to part the interface into two relaxed slabs, with the film still strained.", "shortest_distance_across_A": "The shortest distance between an atom of the substrate and one of the film.", "contact_potential_eV": "The film's work function less the substrate's, on the bare faces that join."}, "search": ["the learned potential PET-MAD, with D3's dispersion, relaxed 32 placings of 2 pairs of endings, and has a work of separation of 1.28 J/m² for this one", "BaAg₂ ends, before relaxing and in one cell of its face, in BaAg, Ag at 1.1 Å, Ag at 2.3 Å", "TiSb₂ ends, before relaxing and in one cell of its face, in Sb, Ti₂ at 0.9 Å, Sb at 1.9 Å"], "other_endings": ["in the same DFT with TiSb₂ ending in Sb₂, Sb at 1.4 Å, Ti₂ at 2.4 Å, which ranks 0.09 J/m² behind: contact potential +2.69 eV and work of separation 1.24 J/m², with a bare work function of 4.99 eV for TiSb₂ and Sb–Ag nearest across (its joined cell's furthest atom, of Ba, moved 0.75 Å)"], "bonding": "shortest distance across 2.67 Å (Ti–Ag, the film's atom first); contacts within 1.17 times their covalent radii and 0.7 Å of both atoms' shortest: Ti–Ag 3.5 per nm² at 2.67–3.15 Å, Sb–Ag 5.2 per nm² at 2.70–3.13 Å, Sb–Ba 6.1 per nm² at 3.33–3.78 Å, Ti–Ba 3.5 per nm² at 3.54–3.99 Å", "structure": {"cell_A": [[-9.899, 0.0, 0.0], [0.0, -11.563, 0.0], [0.0, 0.0, 38.4]], "symbols": "Ba Ag Ag Ag Ag Ba Ba Ag Ag Ag Ag Ba Ba Ag Ag Ag Ag Ba Ba Ag Ag Ag Ag Ba Ba Ag Ag Ag Ag Ba Ba Ag Ag Ag Ag Ba Ba Ag Ag Ag Ag Ba Ba Ag Ag Ag Ag Ba Sb Sb Sb Ti Ti Sb Sb Sb Sb Ti Ti Sb Sb Sb Sb Ti Ti Sb Sb Sb Sb Ti Ti Sb Sb Sb Sb Ti Ti Sb Sb Sb Sb Ti Ti Sb Sb Sb Sb Ti Ti Sb Sb Sb Sb Ti Ti Sb Sb Sb Sb Ti Ti Sb Sb Sb Sb Ti Ti Sb Sb Sb Sb Ti Ti Sb Sb Sb Sb Ti Ti Sb", "substrate_atoms": 48, "positions_from_the_learned_potential_A": [[-7.42, -3.6, 7.11], [-7.42, -0.11, 7.54], [-4.95, -1.22, 8.16], [-4.95, -3.75, 9.47], [-7.42, -4.8, 10.45], [-7.43, -1.36, 10.57], [-4.87, -3.64, 12.63], [-4.84, -0.29, 13.15], [-7.38, -1.18, 13.94], [-7.27, -3.74, 14.83], [-5.04, -5.46, 15.12], [-4.87, -2.08, 16.46], [-2.47, -3.6, 7.11], [-2.47, -0.11, 7.54], [-9.89, -1.22, 8.16], [-9.9, -3.75, 9.47], [-2.47, -4.8, 10.45], [-2.48, -1.36, 10.57], [-0.03, -3.97, 12.89], [-0.05, -0.37, 13.06], [-2.42, -1.77, 13.93], [-2.35, -4.31, 15.34], [-1.37, -5.18, 17.86], [-9.86, -1.6, 16.36], [-4.95, -9.38, 7.11], [-4.95, -5.89, 7.54], [-2.47, -7.0, 8.16], [-2.47, -9.53, 9.47], [-4.95, -10.58, 10.45], [-4.95, -7.14, 10.57], [-2.46, -9.64, 12.8], [-2.65, -6.21, 13.18], [-4.96, -7.81, 13.92], [-5.18, -10.16, 15.4], [-2.63, -11.27, 15.74], [-2.62, -8.2, 16.82], [-9.9, -9.38, 7.11], [-9.9, -5.89, 7.54], [-7.42, -7.0, 8.16], [-7.42, -9.53, 9.47], [-9.9, -10.58, 10.45], [-0.0, -7.14, 10.57], [-7.55, -9.55, 13.04], [-7.29, -6.12, 13.2], [-0.08, -7.24, 14.05], [-0.16, -9.91, 15.19], [-6.18, -9.03, 17.73], [-7.88, -6.05, 16.92], [-4.15, -0.03, 31.29], [-1.08, -0.02, 31.29], [-7.55, -0.02, 29.99], [-5.08, -1.47, 28.96], [-5.08, -10.14, 28.97], [-2.61, -0.02, 28.14], [-9.04, -0.03, 26.64], [-6.07, -0.01, 26.64], [-2.6, -0.02, 25.21], [-5.08, -10.14, 24.3], [-5.08, -1.47, 24.31], [-7.55, -11.53, 23.39], [-4.05, -0.01, 22.07], [-1.15, -0.03, 22.07], [-7.56, -11.48, 20.3], [-5.09, -1.44, 19.92], [-4.88, -10.24, 19.78], [-2.6, -0.23, 18.57], [-9.1, -2.92, 31.29], [-6.03, -2.92, 31.29], [-2.6, -2.91, 29.99], [-0.13, -4.36, 28.96], [-0.13, -1.47, 28.97], [-7.56, -2.91, 28.14], [-4.09, -2.92, 26.64], [-1.12, -2.9, 26.64], [-7.55, -2.92, 25.21], [-0.13, -1.47, 24.3], [-0.13, -4.36, 24.31], [-2.6, -2.95, 23.39], [-8.99, -2.87, 22.1], [-6.11, -2.86, 22.11], [-2.6, -3.03, 20.34], [-9.79, -4.27, 19.89], [-0.13, -1.5, 19.91], [-7.56, -2.75, 18.64], [-4.15, -5.81, 31.29], [-1.08, -5.81, 31.29], [-7.55, -5.8, 29.99], [-5.08, -7.25, 28.96], [-5.08, -4.36, 28.97], [-2.61, -5.8, 28.14], [-9.04, -5.81, 26.64], [-6.07, -5.79, 26.64], [-2.6, -5.81, 25.21], [-5.08, -4.36, 24.3], [-5.08, -7.25, 24.31], [-7.55, -5.89, 23.41], [-4.09, -5.77, 21.94], [-1.13, -5.79, 21.94], [-7.56, -6.0, 20.45], [-5.07, -7.24, 19.76], [-5.32, -4.23, 19.86], [-4.28, -5.44, 17.74], [-9.1, -8.7, 31.29], [-6.03, -8.7, 31.29], [-2.6, -8.69, 29.99], [-0.13, -10.14, 28.96], [-0.13, -7.25, 28.97], [-7.56, -8.69, 28.14], [-4.09, -8.7, 26.64], [-1.12, -8.68, 26.64], [-7.55, -8.7, 25.21], [-0.13, -7.25, 24.3], [-0.13, -10.14, 24.31], [-2.6, -8.64, 23.4], [-9.05, -8.77, 21.92], [-6.07, -8.77, 21.92], [-2.6, -8.56, 20.38], [-0.32, -10.28, 19.77], [-0.12, -7.29, 19.74], [-9.05, -9.09, 17.67]], "relaxed_positions_A": [[-7.42, -3.6, 7.11], [-7.42, -0.11, 7.54], [-4.95, -1.22, 8.16], [-4.95, -3.75, 9.47], [-7.42, -4.8, 10.45], [-7.43, -1.36, 10.57], [-4.85, -3.68, 12.64], [-4.86, -0.33, 13.11], [-7.38, -1.15, 13.99], [-7.27, -3.72, 14.8], [-5.1, -5.49, 15.12], [-4.83, -2.14, 16.51], [-2.47, -3.6, 7.11], [-2.47, -0.11, 7.54], [-9.89, -1.22, 8.16], [-9.9, -3.75, 9.47], [-2.47, -4.8, 10.45], [-2.48, -1.36, 10.57], [-0.05, -3.95, 12.9], [-0.06, -0.38, 13.08], [-2.41, -1.76, 13.99], [-2.37, -4.34, 15.34], [-1.56, -5.11, 17.98], [-9.8, -1.5, 16.43], [-4.95, -9.38, 7.11], [-4.95, -5.89, 7.54], [-2.47, -7.0, 8.16], [-2.47, -9.53, 9.47], [-4.95, -10.58, 10.45], [-4.95, -7.14, 10.57], [-2.45, -9.67, 12.81], [-2.63, -6.21, 13.15], [-4.94, -7.84, 13.95], [-5.14, -10.22, 15.38], [-2.59, -11.25, 15.8], [-2.59, -8.12, 16.77], [-9.9, -9.38, 7.11], [-9.9, -5.89, 7.54], [-7.42, -7.0, 8.16], [-7.42, -9.53, 9.47], [-9.9, -10.58, 10.45], [-0.0, -7.14, 10.57], [-7.54, -9.55, 13.02], [-7.29, -6.12, 13.19], [-0.08, -7.23, 14.03], [-0.14, -9.85, 15.19], [-6.16, -9.04, 17.72], [-7.99, -6.0, 16.9], [-4.14, -0.04, 31.33], [-1.07, -0.03, 31.34], [-7.54, -0.02, 30.03], [-5.07, -1.48, 29.01], [-5.07, -10.15, 29.01], [-2.59, -0.03, 28.18], [-9.02, -0.04, 26.69], [-6.06, -0.02, 26.69], [-2.59, -0.03, 25.25], [-5.07, -10.14, 24.35], [-5.07, -1.47, 24.35], [-7.54, -11.53, 23.41], [-4.04, -0.01, 22.11], [-1.14, -0.04, 22.13], [-7.54, -11.47, 20.27], [-5.08, -1.45, 19.97], [-4.88, -10.26, 19.8], [-2.59, -0.22, 18.62], [-9.09, -2.93, 31.33], [-6.02, -2.92, 31.34], [-2.59, -2.91, 30.03], [-0.12, -4.37, 29.01], [-0.12, -1.48, 29.01], [-7.54, -2.92, 28.18], [-4.07, -2.93, 26.69], [-1.11, -2.91, 26.69], [-7.54, -2.92, 25.25], [-0.12, -1.47, 24.35], [-0.12, -4.36, 24.35], [-2.59, -2.98, 23.45], [-8.99, -2.91, 22.14], [-6.09, -2.88, 22.15], [-2.58, -3.07, 20.12], [-9.79, -4.26, 19.88], [-0.13, -1.51, 19.98], [-7.53, -2.72, 18.71], [-4.14, -5.82, 31.33], [-1.07, -5.81, 31.34], [-7.54, -5.8, 30.03], [-5.07, -7.26, 29.01], [-5.07, -4.37, 29.01], [-2.59, -5.81, 28.18], [-9.02, -5.82, 26.69], [-6.06, -5.8, 26.69], [-2.59, -5.81, 25.25], [-5.07, -4.36, 24.35], [-5.07, -7.25, 24.35], [-7.54, -5.88, 23.45], [-4.07, -5.77, 21.98], [-1.12, -5.79, 21.98], [-7.56, -6.0, 20.46], [-5.09, -7.29, 19.78], [-5.29, -4.21, 19.89], [-4.44, -5.53, 17.74], [-9.09, -8.71, 31.33], [-6.02, -8.7, 31.34], [-2.59, -8.69, 30.03], [-0.12, -10.15, 29.01], [-0.12, -7.26, 29.01], [-7.54, -8.7, 28.18], [-4.07, -8.71, 26.69], [-1.11, -8.69, 26.69], [-7.54, -8.7, 25.25], [-0.12, -7.25, 24.35], [-0.12, -10.14, 24.35], [-2.59, -8.65, 23.43], [-9.04, -8.75, 21.98], [-6.07, -8.77, 21.98], [-2.6, -8.54, 20.38], [-0.3, -10.28, 19.82], [-0.12, -7.28, 19.75], [-9.03, -9.09, 17.71]], "largest_force_eV_per_A": 0.043}, "notes_on_the_results": {"warnings": ["The joined cell has rearranged, moving an atom of Ag in BaAg₂ by 2.7 Å and an atom of Sb in TiSb₂ by 2.1 Å, and another search could end elsewhere.", "The crystals have begun to react or mix, and the values include that. These atoms have lost at least half of their shortest bonds to their own crystal, and are bonded to the other: 2 Ag of BaAg₂ (from Ag to Ti) and 2 Sb of TiSb₂ (from Ti to Ag).", "In the joined cell, through much of the slab of BaAg₂, some distances between neighbours have changed by about 0.4 Å beyond any strain, so it may no longer have the structure that is named."]}, "run_times": ["structure search with the learned potential PET-MAD and D3 (120 atoms): 205 s on 16 vCPUs (Intel Xeon).", "r²SCAN+rVV10 relaxation of a slab in our DFT code, 4 runs (72 to 120 atoms): 95 to 699 s each on 16 vCPUs (Intel Xeon).", "r²SCAN+rVV10 single point of a slab in our DFT code, 4 runs (72 to 120 atoms): 114 to 571 s each on 16 vCPUs (AMD EPYC, Intel Xeon).", "r²SCAN+rVV10 relaxation of a slab in our DFT code (48 atoms): 79 s on 16 vCPUs (Intel Xeon).", "r²SCAN+rVV10 single point of a slab in our DFT code (48 atoms): 235 s on 16 vCPUs (AMD EPYC)."]}